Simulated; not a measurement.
{"formula": "C2H5KN3O3PS2", "space_group": "P-1", "property": "dielectric response", "method": {"name": "r²SCAN perturbation theory for the field, and r²SCAN+rVV10 finite displacements for the vibrations, at 0 K", "program": "dft"}, "notes": ["Harmonic stretches of bonds to H lie several per cent above the real ones.", "Any group that turns in the real crystal, and would add to the static permittivity, is held here in one orientation.", "The indices and the reflectance, at normal incidence, hold well below the gap and above the vibrations, and the polarisability is by Clausius and Mossotti's relation. A single permittivity is a mean over directions, and the single index and the reflectance follow from the mean electronic permittivity. The principal indices are listed lowest first, and the birefringence is their spread.", "Tensors have x along a and y in the plane of a and b, and a Born tensor is that of the atom at its site's listed position, with a row for each direction of the field. An element's sites are numbered in the structure's order.", "The listed frequencies are harmonic, at Γ and transverse, with each degenerate set given once. Stability away from Γ wasn't calculated.", "The remaining notes are on the crystal's structure and ground state.", "The gap in r²SCAN+rVV10 is typically 20 to 30% too narrow, by our tests."], "values": {"static_permittivity": 4.75, "electronic_permittivity": 2.88, "ionic_permittivity": 1.87, "refractive_index": 1.7, "principal_refractive_indices": [1.648, 1.67, 1.772], "birefringence": 0.124, "reflectance_below_the_gap": 0.067, "electronic_polarisability_Å3_per_formula_unit": 20.2, "static_permittivity_tensor": [[4.78, 0.17, 0.3], [0.17, 4.97, 0.17], [0.3, 0.17, 4.5]], "electronic_permittivity_tensor": [[3.02, 0.07, 0.16], [0.07, 2.74, 0.03], [0.16, 0.03, 2.89]], "born_charges_e": [{"site": "K", "mean": 1.26, "tensor": [[1.25, -0.04, -0.03], [-0.02, 1.26, -0.15], [0.07, -0.01, 1.26]]}, {"site": "C1", "mean": 1.98, "tensor": [[2.28, 0.86, 0.75], [0.89, 2.07, -0.24], [1.15, -0.44, 1.59]]}, {"site": "C2", "mean": 2.03, "tensor": [[1.78, 0.84, 0.42], [0.61, 2.08, -0.8], [1.06, -0.97, 2.22]]}, {"site": "P", "mean": 2.89, "tensor": [[3.51, -0.41, 0.18], [-0.51, 1.89, 0.69], [0.15, 0.51, 3.28]]}, {"site": "O1", "mean": -1.53, "tensor": [[-2.0, -0.92, -0.26], [-0.91, -1.63, -0.09], [-0.54, -0.13, -0.95]]}, {"site": "O2", "mean": -1.51, "tensor": [[-0.94, -0.3, -0.16], [-0.2, -1.69, 0.81], [-0.3, 1.11, -1.9]]}, {"site": "O3", "mean": -1.23, "tensor": [[-1.0, -0.26, -0.35], [-0.24, -1.43, 0.16], [-0.29, -0.22, -1.27]]}, {"site": "N1", "mean": -1.3, "tensor": [[-1.25, -0.54, -0.02], [-0.55, -1.66, 0.44], [-0.23, 0.61, -0.98]]}, {"site": "N2", "mean": -1.63, "tensor": [[-1.88, -0.03, -0.87], [-0.41, -1.34, -0.31], [-0.99, -0.02, -1.67]]}, {"site": "N3", "mean": -1.61, "tensor": [[-1.66, -0.28, -0.47], [-0.2, -1.06, 0.27], [-0.81, 0.38, -2.11]]}, {"site": "H1", "mean": 0.66, "tensor": [[1.13, -0.13, 0.42], [0.15, 0.18, 0.25], [0.49, 0.04, 0.66]]}, {"site": "H2", "mean": 0.57, "tensor": [[0.56, 0.39, 0.03], [0.49, 0.97, 0.07], [0.16, 0.25, 0.19]]}, {"site": "H3", "mean": 0.62, "tensor": [[0.31, -0.23, 0.12], [-0.26, 0.84, -0.6], [0.12, -0.47, 0.71]]}, {"site": "H4", "mean": 0.57, "tensor": [[0.35, 0.12, 0.41], [0.02, 0.33, 0.16], [0.15, 0.31, 1.02]]}, {"site": "H5", "mean": 0.65, "tensor": [[0.65, 0.44, -0.17], [0.59, 0.98, -0.15], [-0.42, -0.37, 0.31]]}, {"site": "S1", "mean": -1.28, "tensor": [[-1.36, 0.2, 0.23], [0.29, -1.06, -0.4], [0.48, -0.49, -1.43]]}, {"site": "S2", "mean": -1.14, "tensor": [[-1.74, 0.27, -0.22], [0.27, -0.72, -0.11], [-0.25, -0.09, -0.94]]}], "infrared_active_frequencies_cm-1": [67, 79, 98, 99, 111, 127, 135, 159, 179, 180, 202, 212, 231, 241, 296, 344, 397, 436, 466, 532, 544, 578, 587, 629, 638, 688, 738, 748, 806, 836, 850, 898, 926, 993, 1096, 1323, 1425, 1448, 1472, 1478, 1626, 1698, 1711, 3131, 3154, 3245, 3418, 3476], "permittivity_that_each_adds": [0.09, 0.31, 0.1, 0.02, 0.09, 0.06, 0.06, 0.12, 0.02, 0.07, 0.02, 0.05, 0.07, 0.03, 0.01, 0.02, 0.01, 0.07, 0.05, 0.03, 0.02, 0.02, 0.03, 0.02, 0.07, 0.11, 0.0, 0.01, 0.02, 0.0, 0.04, 0.0, 0.0, 0.02, 0.01, 0.02, 0.0, 0.02, 0.02, 0.01, 0.0, 0.04, 0.04, 0.02, 0.01, 0.01, 0.01, 0.01], "other_optical_frequencies_cm-1": [52, 66, 81, 88, 95, 110, 117, 125, 139, 150, 168, 183, 191, 196, 217, 222, 261, 299, 347, 398, 415, 462, 538, 552, 554, 592, 653, 658, 693, 738, 759, 762, 801, 843, 894, 917, 1002, 1105, 1321, 1432, 1454, 1489, 1509, 1626, 1671, 1702, 3124, 3140, 3210, 3420, 3466], "highest_polar_longitudinal_frequency_cm-1": 3500}, "structure": {"cell": {"a": 6.591, "b": 6.744, "c": 10.273, "alpha": 89.79, "beta": 75.93, "gamma": 81.79}, "sites": [["K", "2i", 0.1599, 0.3774, 0.2155], ["C", "2i", 0.2089, 0.9686, 0.6238], ["C", "2i", 0.3056, 0.2896, 0.53], ["P", "2i", 0.4112, 0.1792, 0.761], ["O", "2i", 0.114, 0.8267, 0.6131], ["O", "2i", 0.2965, 0.4063, 0.4378], ["O", "2i", 0.4178, 0.6853, 0.8929], ["N", "2i", 0.1831, 0.1377, 0.5499], ["N", "2i", 0.3446, 0.9666, 0.7042], ["N", "2i", 0.4332, 0.3008, 0.614], ["H", "2i", 0.078, 0.1402, 0.4902], ["H", "2i", 0.3385, 0.5715, 0.9058], ["H", "2i", 0.3536, 0.8457, 0.7658], ["H", "2i", 0.3883, 0.7512, 0.9817], ["H", "2i", 0.4664, 0.5924, 0.4065], ["S", "2i", 0.1665, 0.3106, 0.9014], ["S", "2i", 0.3103, 0.8688, 0.1988]], "relaxed_in": "r²SCAN+rVV10", "starting_structure": "a calculated one from the Materials Project"}, "ground_state": {"method": "r²SCAN+rVV10", "program": "dft", "energy_above_hull_meV_per_atom": 96, "magnetic_order": "none"}, "notes_on_the_results": {"notes": ["Of the 1.87 that the ions add to the mean permittivity, 0.31 comes from the vibration at 79 cm⁻¹ (kinetic energy 42% K, 32% S and 13% O). The polar vibrations' mean frequency, weighted by what each adds and taken over inverse squares, is 141 cm⁻¹. That leaves out those under 79 cm⁻¹, which together add only 0.09.", "The lowest optical vibration's kinetic energy is 49% K and 28% S, and the highest one's 93% H.", "The structure's symmetry forbids piezoelectricity."], "on_the_method": {"known_error": "In our tests against measurements, in r²SCAN, electronic permittivities of main-group and closed-shell compounds were typically 4% too high (65 crystals), and static ones under 20 were 4% off (85, mostly measured at room temperature), but no tested crystal was molecular or hydrogen-bonded."}}, "run_times": {"this_property": ["r²SCAN+rVV10 finite-difference Γ-point phonons with their ground state (34 atoms, 24 k-points): 11 min on 16 vCPUs (Intel Xeon).", "r²SCAN DFPT permittivity and Born charges with their ground state (34 atoms, 24 k-points, further k-points of its own for the field's response): 30 s on 16 vCPUs (Intel Xeon).", "Together these used 3.1 vCPU-hours."]}}